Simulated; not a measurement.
{"formula": "Ti3NbRh2", "space_group": "P4/mmm", "property": "optical response and colour of a metal", "method": {"name": "r²SCAN", "program": "dft", "known_error": "In our tests on 21 metals, its reflectance near 633 nm missed the measured one by 4 percentage points in the median, but by 19 to 28 in copper, TiN and AuAl₂, and in an earlier test by 38 in VN."}, "notes": ["The spectrum is that of independent particles, without local fields or spin–orbit coupling. The free electrons' damping isn't calculated, but taken as 0.1 eV. The transitions between bands are smeared by 0.1 eV, and their lifetimes, which would smooth peaks and dips, are left out.", "A reflectance is a flat surface's at normal incidence, and the colour is that of its mirror reflection in daylight. They and ε are means over polarisations. The film is free-standing and has that mean ε, and the sunlight is AM1.5G. The sphere is far smaller than the wavelength, and a value for a range is a mean over photon energy. The dip is the lowest clear local minimum from 390 to 750 nm, and its place is only rough.", "The lowest plasmon is taken as the first energy at which ε₁ rises through zero with an ε₂ under 2, or under 5 if that zero is sharp. The strongest peak of energy loss can lie far higher. Over 8 eV ε₁ often grazes zero, so the plasmon can be many eV wide, and another zero could have counted. Its energy hasn't been tested against measurement."], "values": {"unscreened_plasma_energy_of_free_electrons_eV": 4.17, "least_unscreened_plasma_energy_over_polarisations_eV": 2.53, "polarisation_of_plasmon_and_onset": "across c", "lowest_plasmon_eV": 10.7, "interband_onset_eV": null, "reflectance_percent": {"450 nm": 49, "550 nm": 53, "633 nm": 55, "650 nm": 56}, "permittivity_at_633_nm": {"ε1": -1.4, "ε2": 19}, "dip_in_reflectance": {"wavelength_nm": 440, "reflectance_percent": 49}, "interband_ε2": {"0.5 eV": 86, "0.75 eV": 60, "1 eV": 56, "1.25 eV": 41, "1.5 eV": 33, "2 eV": 19, "3 eV": 21, "5 eV": 12}, "plasmonic_quality_−ε1/ε2_at_633_nm": 0.07, "colour_CIELAB": {"L*": 78, "a*": 1, "b*": 3, "C*": 3}, "sunlight_absorbed_by_an_opaque_piece_percent": 38, "daylight_through_a_10_nm_film_percent": 23, "width_of_hyperbolic_range_eV": 0.0, "absorption_of_a_small_sphere_in_water_um2_per_um3": {"400 to 700 nm": 12, "700 to 1350 nm": 3.9}, "mean_interband_ε2_from_800_to_2500_nm": 52}, "structure": {"cell": {"a": 3.129, "c": 9.529}, "sites": [["Ti", "1a", 0, 0, 0], ["Ti", "2g", 0, 0, 0.324], ["Nb", "1d", 0.5, 0.5, 0.5], ["Rh", "2h", 0.5, 0.5, 0.1556]], "relaxed_in": "r²SCAN", "starting_structure": "a calculated one from the Alexandria database"}, "ground_state": {"method": "r²SCAN", "program": "dft", "energy_above_hull_meV_per_atom": 41, "magnetic_order": "none"}, "notes_on_the_results": {"notes": ["The free electrons' plasma energy is 4.17 eV (4.8 across c and 2.5 along c). The plasmon is given for light polarised across c, where the crystal conducts best. That polarisation's ε₁ first rises through zero at 2.32 eV, but with an ε₂ of 17 that is too damped to count as a plasmon. The lowest zero that is sharp, or has little loss, is the plasmon at 10.70 eV.", "Up to 8 eV, the mean ε₂ of the transitions between bands has a local peak of 22 at 3.2 eV. For light polarised across c, the ε₂ of the transitions between bands is already over 1 at 0.3 eV, the lowest energy that is looked at, so no onset is given. A clear window, in which it stays under 1 just above the plasmon, is looked for only where the plasmon lies under 5 eV.", "At 633 nm, by axis, ε is −3.2 + 18i across c and 2.3 + 21i along c. Depending on the polarisation, it reflects 56% across c and 53% along c, a contrast of 3 points.", "The absorption of a small sphere of it in water has no strong, clear peak between 0.5 and 5 eV, but rises to 41 μm² per μm³ by 5 eV. The sphere's plasmon needs ε₁ near −3.5 and a small ε₂.", "From 0.64 eV to 1.42 eV, ε₁ is negative for one polarisation and positive for another, and that is the widest of several such stretches. But to count as hyperbolic it has to be larger in size than ε₂ in both, and no such range is 0.05 eV wide. Within that stretch it comes nearest at 1.28 eV, where ε is −18 + 39i across c and 5.1 + 42i along c."]}, "run_times": {"this_property": ["r²SCAN single point with independent-particle optics (6 atoms, 588 k-points, 147-point k-mesh for the optics, 103 bands, k·p interpolation between the k-points): 46 s on 4 vCPUs (AMD EPYC)."]}}